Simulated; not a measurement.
{"formula": "CaFeIrGe2", "space_group": "I-4m2", "property": "relaxed structure and formation energy", "method": {"name": "r²SCAN", "program": "dft", "known_error": "On magnetic metals in our tests, it missed measured formation enthalpies by 0.08 eV per atom and volumes by 2% on average. Its competing phases and elements may have used any of our builds. Put on one zero, their energies agreed within 0.13 meV per atom in nine of ten, but about one magnetic run in fifty ended in another state."}, "notes": ["A learned potential took the relaxation's first steps, and DFT finished it. No distortion of lower symmetry was looked for, except any that an order of spins or orbitals brings, so the crystal may be unstable against one.", "The values with spin–orbit coupling rest on a further run, with no atom moved and the spins started along c. All the others leave it out.", "The hull is built from a list of measured and predicted phases of these elements, in the same method. Most of those were relaxed by a learned potential and then loosely by DFT, which in a few left the potential's cell as it was.", "In our tests the cohesive energies of 22 transition metals missed by 0.4 eV per atom on average, and a compound carries its elements' errors in proportion.", "The states at the Fermi level are averaged over about 0.1 eV.", "Our list of phases has no other structure of this formula, so none was compared.", "r²SCAN puts the magnetic metals Cr, Fe and Co too low in energy beside many of their compounds, so one that has been made can seem unstable, most of all where that element is among its competing phases. In our tests, the formation energies of CoSb, Co₂P, Zr₂Co, HfCo₂, FeGe, FeSi and Cr₃Si lay about 0.1 to 0.2 eV per atom above measured ones, but those of Pt's alloys with Cr or Fe (CrPt₃, FePt, FePt₃ and Fe₃Pt) lay about as far below.", "r²SCAN can give a metal moments that are too large, or that the real one lacks, and can choose the wrong order."], "caution": "Some of these results are doubtful; see the notes after them.", "structure": {"cell": {"a": 4.037, "c": 10.724}, "sites": [["Ca", "2a", 0, 0, 0], ["Fe", "2c", 0, 0.5, 0.25], ["Ir", "2d", 0, 0.5, 0.75], ["Ge", "4e", 0, 0, 0.3796]], "relaxed_in": "r²SCAN", "before_relaxation": {"source": "a calculated one from the Alexandria database", "space_group": "I-4m2", "cell": {"a": 4.116, "c": 10.407}, "sites": [["Ca", "2a", 0, 0, 0], ["Fe", "2c", 0, 0.5, 0.25], ["Ir", "2d", 0, 0.5, 0.75], ["Ge", "4e", 0, 0, 0.3729]]}}, "values": {"formation_energy_eV_per_atom": -0.509, "energy_above_hull_meV_per_atom": 36, "cohesive_energy_eV_per_atom": 4.84, "band_gap_eV": 0.0, "states_at_fermi_level_per_eV_per_atom": 0.36, "unenhanced_sommerfeld_coefficient_mJ_per_K2_per_mol_of_atoms": 0.86, "density_g_per_cm3": 8.23, "volume_Å3_per_atom": 17.48, "magnetic_order": "antiferromagnetic", "kind_of_order_is_decided_in_this_method": true, "net_moment_μB_per_formula_unit": 0.0, "formation_energy_with_spin_orbit_eV_per_atom": -0.503, "band_gap_with_spin_orbit_eV": 0.0, "states_at_fermi_level_with_spin_orbit_per_eV_per_atom": 0.38, "dimensions_of_bonding": 3, "is_polar": false, "nearest_neighbours_Å": {"Fe–Ge": 2.45, "Ir–Ge": 2.45, "Ca–Ge": 3.13}, "neighbours": {"Ca": "8 Ge at 3.13 Å, 4 Fe at 3.36 Å and 4 Ir at 3.36 Å", "Fe": "4 Ge at 2.45 Å, 4 Ir at 2.85 Å and 4 Ca at 3.36 Å", "Ir": "4 Ge at 2.45 Å, 4 Fe at 2.85 Å and 4 Ca at 3.36 Å", "Ge": "2 Fe at 2.45 Å, 2 Ir at 2.45 Å, 1 Ge at 2.58 Å and 4 Ca at 3.13 Å"}, "lowest_mixture_of_other_formulas": [{"formula": "CaIr2Ge2", "space_group": "I4/mmm", "share_of_atoms": 0.5, "formation_energy_eV_per_atom": -0.736, "structure_is_from": "the Materials Project"}, {"formula": "Fe3Ge", "space_group": "Pm-3m", "share_of_atoms": 0.267, "formation_energy_eV_per_atom": -0.075, "structure_is_from": "the Materials Project"}, {"formula": "CaGe", "space_group": "Cmcm", "share_of_atoms": 0.133, "formation_energy_eV_per_atom": -0.757, "structure_is_from": "the Materials Project"}, {"formula": "CaGe2", "space_group": "R-3m", "share_of_atoms": 0.1, "formation_energy_eV_per_atom": -0.56, "structure_is_from": "the Materials Project"}], "energy_above_that_mixture_meV_per_atom": 36}, "notes_on_the_results": {"notes": ["The formation energy is relative to fcc Ca, ferromagnetic bcc Fe, fcc Ir and diamond Ge.", "In its magnetic order, a distortion strains the crystal by up to 0.8% and shifts atoms by up to 0.02 Å, which is averaged out in the structure that is given."]}, "run_times": {"relaxation_and_ground_state": ["The learned potential PET-OMat, first guess at the structure, which DFT may not use (5 atoms): 9 s on 4 vCPUs (Intel Xeon).", "r²SCAN single point, 8 runs: from 5 s (5 atoms, 400 k-points, light settings) to 52 s (10 atoms, 200 k-points, spin-polarised, light settings) on 4 vCPUs (Intel Xeon), summing to 3.3 min.", "r²SCAN single point, 3 runs (10 atoms, spin-polarised): from 9 s (288 k-points, light settings) to 14 s (540 k-points) on 16 vCPUs (AMD EPYC), summing to 32 s.", "r²SCAN relaxation, 3 runs (spin-polarised): from 13 s (5 atoms, 512 k-points, 7 steps) to 32 s (10 atoms, 240 k-points, 6 steps) on 16 vCPUs (Intel Xeon), summing to 62 s.", "r²SCAN relaxation (5 atoms, 512 k-points, 6 steps): 13 s on 4 vCPUs (Intel Xeon).", "r²SCAN single point with band energies (10 atoms, 540 k-points, bands at 314 k-points, spin-polarised): 69 s on 16 vCPUs (Intel Xeon).", "r²SCAN single point with density of states (10 atoms, 135 k-points, 1,080-point k-mesh for the density of states, spin-polarised): 62 s on 16 vCPUs (Intel Xeon).", "r²SCAN+SOC single point with density of states (10 atoms, 135 k-points, 1,080-point k-mesh for the density of states): 89 s on 16 vCPUs (Intel Xeon).", "Together these used 98 vCPU-minutes."]}}